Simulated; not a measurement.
{"formula": "K2Re3Se6", "space_group": "C2/c", "property": "effective masses", "method": {"name": "r²SCAN without spin–orbit coupling or phonons, as the bare bands' conductivity masses, averaged over each edge's carriers at 300 K", "program": "The DFT code and BoltzTraP2 26.3.1", "known_error": "In our tests against HSE06 with spin–orbit coupling, r²SCAN's mean masses were 8% off for the electrons of 12 semiconductors and 13% off for the holes of nine, which were mostly too light."}, "notes": ["A carrier's mass is the harmonic mean over directions.", "The distance to the next band is the least at one k-point, among the states within 0.1 eV of the edge.", "Spin–orbit coupling on its heavy atoms can change the masses markedly.", "Coordinates of k are in the reciprocal axes of the conventional cell.", "The remaining notes are on the crystal's structure and ground state.", "The gap in r²SCAN is typically 20 to 30% too narrow, by our tests."], "structure": {"cell": {"a": 17.308, "b": 10.154, "c": 12.399, "beta": 91.59}, "sites": [["K", "4e", 0, 0.1081, 0.25], ["K", "4e", 0, 0.7192, 0.25], ["K", "8f", 0.1136, 0.2599, 0.0165], ["Re", "8f", 0.1598, 0.344, 0.4743], ["Re", "8f", 0.2085, 0.1779, 0.6245], ["Re", "8f", 0.2097, 0.1102, 0.418], ["Se", "8f", 0.032, 0.4655, 0.4187], ["Se", "8f", 0.0829, 0.1354, 0.5175], ["Se", "8f", 0.1475, 0.0847, 0.8026], ["Se", "8f", 0.1622, 0.4077, 0.6703], ["Se", "8f", 0.1647, 0.2773, 0.2781], ["Se", "8f", 0.243, 0.4564, 0.9328]], "relaxed_in": "r²SCAN", "starting_structure": "a calculated one from the Materials Project"}, "values": {"electron_mass_mₑ": 1.8, "electron_masses_by_direction_mₑ": {"at 5° from c": 0.86, "at 5° from the normal to the bc plane": 2.5, "along b": 8.3}, "electron_density_of_states_mass_mₑ": 2.2, "effective_density_of_conduction_states_at_300_K_per_cm3": 8e+19, "conduction_bottom_at": "zone-boundary point k = (1, 0, 0)", "distance_to_the_next_conduction_band_eV": 0.18, "hole_mass_mₑ": 1.6, "hole_masses_by_direction_mₑ": {"along b": 0.67, "along c": 3.4, "along a": 24}, "hole_density_of_states_mass_mₑ": 2.6, "effective_density_of_valence_states_at_300_K_per_cm3": 1.1e+20, "valence_top_at": "zone-boundary point k = (1, 0, 0)", "distance_to_the_next_valence_band_eV": 0.0}, "ground_state": {"method": "r²SCAN", "program": "dft", "energy_above_hull_meV_per_atom": 0, "magnetic_order": "none"}, "run_times": {"this_property": ["r²SCAN single point with band energies, 6 runs (44 atoms, 16 k-points): from 17 s (bands at 17 k-points) to 6.5 min (bands at 320 k-points) on 16 vCPUs, summing to 18 min.", "BoltzTraP2, band interpolation and Boltzmann transport (44 atoms, 10 bands, 389 irreducible k-points): 7 s on 4 vCPUs (Intel Xeon).", "Together these used 4.9 vCPU-hours."]}}